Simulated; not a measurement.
{"formula": "NiFe2(PO4)2", "space_group": "P2_1/c", "property": "band gap", "method": {"name": "HSE06, without phonons or spin–orbit coupling", "program": "dft", "known_error": "In our tests on 44 magnetic insulators of 3d metals, HSE06 missed the measured gap, mostly an edge of absorption, by 0.7 eV on average, and was usually too wide."}, "notes": ["HSE06's band edges were sought on its k-mesh, at points where the ground state's bands lie at or near their edges, and where its own levels pointed to a narrower gap. So a place that symmetry doesn't fix is usually taken from those bands, and is only rough.", "Excitations within a partly filled d shell can absorb light far below this gap.", "Coordinates of k are in the reciprocal axes of the conventional cell.", "The remaining notes are on the crystal's structure and ground state.", "r²SCAN+U can choose the wrong magnetic order, or give one to a crystal that really has none."], "caution": "The crystal's structure or ground state is in some doubt; see the notes after the results.", "values": {"band_gap_eV": 3.56, "gap_type": "direct", "valence_top_at": "near k = (0.5, 0.3, 0)", "conduction_bottom_at": "near k = (0.5, 0.3, 0)", "least_direct_gap_eV": 3.56, "sizes_of_the_largest_moments_within_atomic_spheres_μB": {"Fe": 3.45, "Ni": 1.73}}, "structure": {"cell": {"a": 6.035, "b": 4.713, "c": 10.406, "beta": 90.81}, "sites": [["Ni", "2a", 0, 0, 0], ["Fe", "4e", 0.2637, 0.0241, 0.718], ["P", "4e", 0.2375, 0.5746, 0.9027], ["O", "4e", 0.0272, 0.7264, 0.8413], ["O", "4e", 0.2202, 0.2485, 0.399], ["O", "4e", 0.2442, 0.6949, 0.0402], ["O", "4e", 0.4289, 0.6829, 0.8204]], "relaxed_in": "r²SCAN+U (U = 2.4 eV on Ni and 2.5 eV on Fe)", "starting_structure": "a calculated one from the Materials Project"}, "ground_state": {"method": "r²SCAN+U", "program": "dft", "energy_above_hull_meV_per_atom": 0, "band_gap_eV": 2.77, "magnetic_order": "ferrimagnetic", "kind_of_order_is_decided_in_this_method": false}, "notes_on_the_results": {"notes": ["Both edges belong to the minority spin.", "The valence bands are as high at Γ, to within 0.01 eV.", "The conduction bands are as low at the zone-boundary point k = (0, 0.5, 0), to within 0.01 eV.", "The remaining notes are on the crystal's structure and ground state.", "The magnetic order is undecided, since the lowest states are too close to rank with confidence."]}, "run_times": {"this_property": ["HSE06 single point with band energies (26 atoms, 30 k-points, bands at 4 k-points, spin-polarised): 2.4 min on 16 vCPUs (AMD EPYC)."]}}